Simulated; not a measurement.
{"formula": "Dy3Co6Sn5", "space_group": "Immm", "property": "electric field gradients and quadrupole couplings", "method": {"name": "r²SCAN", "program": "our DFT code", "known_error": "In our tests on 74 crystals, none a known magnet or with a U, 83 quadrupole couplings lay typically 10% from the measured ones, but small ones can be far off, and in four salts with nearly degenerate d orbitals Fe's Mössbauer splittings were mostly 1.6 to 3 times too large."}, "notes": ["The gradients are for atoms at rest. Vzz is the tensor's principal value of largest size. A coupling is the size of eQVzz/h, for the isotope's tabulated quadrupole moment Q (Stone, IAEA, INDC(NDS)-0833, 2021). A site's number counts its element's sites in the structure's order.", "Spin–orbit coupling is left out, which can move the gradients at and beside Sn. In our tests it moved some heavy elements' by next to nothing, and Bi's in Bi₂Se₃ by over half.", "The gradients are those of the magnetic state, whose order, uneven filling of the orbitals or slight distortion can give a site a gradient or an asymmetry that the structure's symmetry forbids. Where it makes a site's atoms differ, the largest is given. An NQR line leaves out the hyperfine field of that order, which would split it.", "In our tests on five metals of lanthanides with 4f in the core, each relaxed in both codes, our DFT code's and VASP's gradients at atoms other than the lanthanide and Pt differed by up to a quarter, and small ones and their asymmetries by more.", "Any hyperfine field from the 4f moments of Dy is left out.", "The remaining notes are on the crystal's structure and ground state.", "Dy is calculated as trivalent, with its 4f electrons held in the core, so their moment and levels are left out. Its PAW file is pslibrary's, regenerated with an added f projector that was set by agreement with VASP.", "r²SCAN puts the magnetic metals Cr, Fe and Co too low in energy beside many of their compounds, so one that has been made can seem unstable, most of all where that element is among its competing phases.", "The ground state's values with spin–orbit coupling are our DFT code's without it, plus the changes that VASP finds in r²SCAN, since our DFT code can't add it with our PAW files that hold 4f electrons in the core.", "r²SCAN can give a metal moments that are too large, or that the real one lacks, and can choose the wrong order."], "caution": "Some of these results are doubtful; see the notes after them.", "structure": {"cell": {"a": 4.239, "b": 9.764, "c": 12.504}, "sites": [["Dy", "2a", 0, 0, 0], ["Dy", "4i", 0, 0, 0.3181], ["Co", "4h", 0, 0.2061, 0.5], ["Co", "8l", 0, 0.2741, 0.1077], ["Sn", "2d", 0.5, 0, 0.5], ["Sn", "8l", 0, 0.3447, 0.322]], "relaxed_in": "r²SCAN", "starting_structure": "a calculated one from the Materials Project"}, "values": {"sites": {"Dy1": {"Vzz_1e21_V_per_m2": null}, "Dy2": {"Vzz_1e21_V_per_m2": null}, "Co1": {"Vzz_1e21_V_per_m2": -2.04, "asymmetry": 0.24, "Vzz_axis": "along c", "isotope": "59Co", "quadrupole_coupling_size_MHz": 20.7, "highest_NQR_line_MHz": 4.42}, "Co2": {"Vzz_1e21_V_per_m2": -2.43, "asymmetry": 0.82, "Vzz_axis": "along a", "isotope": "59Co", "quadrupole_coupling_size_MHz": 24.6, "highest_NQR_line_MHz": 4.9}, "Sn1": {"Vzz_1e21_V_per_m2": 9.37, "asymmetry": 0.29}, "Sn2": {"Vzz_1e21_V_per_m2": 20.3, "asymmetry": 0.08}}}, "ground_state": {"method": "r²SCAN", "program": "our DFT code", "energy_above_hull_meV_per_atom": 55, "magnetic_order_without_4f_moments": "antiferromagnetic"}, "notes_on_the_results": {"notes": ["In 10²¹ V/m², Vzz comes out as −19.5 (asymmetry 0.85) at Dy1 and +2.32 (asymmetry 0.45) at Dy2. That isn't given as a value, since the 4f electrons are frozen as a round shell, which leaves out their own gradient.", "By Löwdin's projections, Co1's d orbitals hold 7.71 electrons, and dxy + dx²−y² − (dxz + dyz)/2 − dz² is 0.00, with z along the axis of Vzz; Co2's d orbitals hold 7.90 electrons, and dxy + dx²−y² − (dxz + dyz)/2 − dz² is 0.00, with z along the axis of Vzz. These counts move charge from anions to cations, so they compare only between sites with like neighbours, and to about 0.03 electron. A positive imbalance makes Vzz more positive, but uneven p orbitals, which aren't counted, often outweigh it.", "At Sn1 and Sn2, a coarser mesh of k-points may change the gradient by up to a quarter, or by 0.04 × 10²¹ V/m² where it is small.", "Where the asymmetry is near 1, Vzz's sign and axis say little."]}, "run_times": {"this_property": ["Our DFT code, r²SCAN single point with electric field gradients, 2 runs (28 atoms, spin-polarised): 70 s (120 k-points) and 96 s (192 k-points) on 16 vCPUs (AMD EPYC).", "Our DFT code, r²SCAN single point (28 atoms, 192 k-points, spin-polarised): 2.3 min on 16 vCPUs (AMD EPYC).", "Together these used 81 vCPU-minutes."]}}